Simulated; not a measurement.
{"formula": "ScPt3", "space_group": "Pm-3m", "property": "orbital make-up of the electronic states", "method": {"name": "r²SCAN, with Löwdin's projections of the states", "program": "our DFT code", "known_error": "In our tests on 61 crystals, our DFT code and VASP agreed within 0.05 eV on a centre and 1 point on a share nine times in ten, but another choice of orbitals often changes a share by 10 to 60% of itself, and typically moves a centre by 0.1 eV, or by 0.3 for an early metal's d and 0.7 for a metal's p."}, "notes": ["Our DFT code projects the states on free atoms' orbitals, made orthogonal by Löwdin's method, and our own script averages over energy, so counts and shares are approximate.", "A shell's centre is the mean energy of the middle 80% of its filled states, over all its element's atoms, and its marks are the means around their 10% and 90% points. Its count includes its share of the bonds, so a formally empty shell has one too.", "Energies are from the Fermi level, and states are counted down to −12 eV, or −17 for Sc 3d. A shell may have gaps between its marks, so its centre is a mean and needn't be a level. Weight in a distant band can pull a mark far out, and the centre too.", "Densities of states are of both spins, and are converged to about 5%, except beside narrow peaks and in dips. Those at the Fermi level are averaged over about 0.1 eV, so beside a steep edge they take in its tail.", "The rest of the states lies in shells that aren't named, such as most elements' outer s, or in no orbital, as between the atoms. Most metals' empty p shells aren't projected on, so their neighbours' counts and shares take in part of that weight.", "The d shell of Sc is wide enough to take in part of the neighbours' states, so its weight in the filled states and at the Fermi level can be too high.", "These states are calculated without spin–orbit coupling, which would split Pt 5d."], "values": {"filled_shells": {"Sc 3d": {"electrons_per_atom": 1.9, "centre_eV": -3.08, "lower_mark_eV": -5.8, "upper_mark_eV": -0.6}, "Pt 5d": {"electrons_per_atom": 8.9, "centre_eV": -3.38, "lower_mark_eV": -5.5, "upper_mark_eV": -1.2}}, "states_at_the_fermi_level_per_eV_per_atom": 0.73, "mean_states_per_eV_per_atom_in_ranges_from_the_fermi_level": {"−1.5 to 0 eV": 0.78, "−0.3 to 0 eV": 0.81, "0 to 0.3 eV": 0.53, "0 to 1.5 eV": 0.17}, "shares_at_the_fermi_level_percent": {"Pt 5d": 82, "Sc 3d": 7, "the rest": 11}, "states_at_the_fermi_level_per_eV_per_atom_of_its_element": {"Sc 3d": 0.2, "Pt 5d": 0.8}}, "structure": {"cell": {"a": 3.978}, "sites": [["Sc", "1a", 0, 0, 0], ["Pt", "3c", 0, 0.5, 0.5]], "relaxed_in": "r²SCAN", "starting_structure": "a measured one from the Crystallography Open Database"}, "ground_state": {"method": "r²SCAN", "program": "our DFT code", "energy_above_hull_meV_per_atom": 0, "magnetic_order": "none"}, "notes_on_the_results": {"notes": ["Within 1.5 eV of the Fermi level the density of states, per eV and atom and averaged over about 0.1 eV, is highest (0.90) at the lower end of that range. Within 1.5 eV of the Fermi level it is lowest (0.038) at +1.00 eV."]}, "run_times": {"this_property": ["Our DFT code, r²SCAN single point with density of states (4 atoms, 9×9×9 k-mesh, 17×17×17 k-mesh for the density of states): 8 s on 4 vCPUs (AMD EPYC)."]}}